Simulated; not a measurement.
{"material": "amorphous Ta₅₉Nb₂₂Zr₁₀Ga₉ oxide", "family": "optical oxide films and glasses", "design": {"base": "Ta", "second": "Nb", "second_percent": 22, "third": "Zr", "third_percent": 10, "fourth": "Ga", "fourth_percent": 9}, "nominal_atomic_percent": {"Ga": 2.68, "Nb": 6.55, "O": 70.24, "Ta": 17.56, "Zr": 2.98}, "method": "One cell of this glass, which learned potentials quenched from the melt and DFT then relaxed. One cell's values scatter about the glass's. Springs kept the hot anions from pairing. So fast a quench leaves more disorder than a real glass has, and the composition may really crystallise or unmix. VASP then calculated the cells in r²SCAN+rVV10 at one k-point, without spin. A cell counts as relaxed if no force is over 0.15 eV/Å. A learned potential proposes how the ions follow a strain or a field, and directions in which it slides are pinned. That can leave one cell's modulus a fifth too high. The moduli are Voigt's averages, an upper bound. Neighbours are counted within 1.32 times the cation's usual distance to its three nearest anions, and their means are over the cations. The mean bond length averages each kind of bond's median. The formation energy is from the elements' crystals and molecules, whose runs had their own cutoff and k-meshes, with no correction. The electrons' responses are plain r²SCAN's. The spectrum is of independent electrons on a finer mesh, with the empty bands raised by HSE06's shift. Tauc's line is fitted where α is 30,000 to 200,000 per cm, and no gap is given where it ends well below the cells' lowest transitions. The index is at 633 nm, from ε∞ in a finite field, with that spectrum's dispersion.", "check_against_measurements": {"summary": "Against measurements on dense films and bulk glasses of oxides and oxynitrides, this method's mean error, and its root-mean-square error in a change, were: density 1% low and 5% (45 cases); Young's modulus 18% low and 21% (29 cases); index 1% high and 3% (34 cases); dielectric constant κ 3% low and 37% (76 cases); Tauc gap 13% low and 23% (31 cases, and 1 with no value). Over amorphous materials of all sorts, they were 1% high and 2% for 50 bond lengths, and 1% high and 13% for 53 coordination numbers. No formation energy or thermal conductivity was compared.", "properties": {"density": {"bar": "met", "least_change_taken_as_resolved": "12%"}, "Young's modulus": {"bar": "missed, with an error in a change of 21% (23% among films), against a bar of 11% and 64% for predicting no change", "least_change_taken_as_resolved": "26%"}, "refractive index": {"bar": "missed, with an error in a change of 4.1% among films, against a bar of 3.5% and 19% for predicting no change", "least_change_taken_as_resolved": "7%"}, "dielectric constant κ": {"bar": "missed, with an error in a change of 37% (45% among films), against a bar of 15% and 90% for predicting no change", "least_change_taken_as_resolved": "57%"}, "Tauc gap": {"bar": "missed, with an error in a change of 23%, against a bar of 9% and 39% for predicting no change", "least_change_taken_as_resolved": "26%"}, "mean bond length": {"bar": "missed, with an error in a change of 2.7% among films, against a bar of 2% and 22% for predicting no change", "least_change_taken_as_resolved": "4%"}, "mean coordination number": {"bar": "missed, with an error in a change of 13% (15% among films), against a bar of 10% and 69% for predicting no change", "least_change_taken_as_resolved": "17%"}}}, "atoms_in_the_cell": {"Ga": 3, "Nb": 7, "O": 73, "Ta": 18, "Zr": 3}, "density_g_per_cm3": 6.599, "youngs_modulus_gpa": 103.57, "mean_coordination": 5.742, "mean_bond_length_angstrom": 1.99, "formation_energy_ev_per_atom": -2.975, "bulk_modulus_gpa": 71.822, "shear_modulus_gpa": 41.11, "failures": [], "structure_from_the_learned_potential": {"cubic_cell_side_angstrom": 11.299, "positions_angstrom": {"Ga": [[6.634, 9.322, 2.048], [6.063, 1.313, 2.146], [1.362, 1.978, 1.971]], "Nb": [[2.964, 11.02, 5.512], [5.33, 5.05, 9.6], [7.177, 10.64, 9.072], [1.958, 4.776, 8.16], [9.819, 4.058, 6.88], [7.755, 7.538, 10.703], [3.975, 2.038, 11.15]], "O": [[4.36, 4.202, 2.674], [2.999, 3.338, 7.563], [11.117, 7.931, 0.847], [5.77, 4.896, 7.814], [9.556, 6.806, 3.614], [8.561, 6.669, 0.888], [9.564, 10.163, 2.32], [1.555, 10.302, 8.744], [10.114, 4.001, 4.933], [3.519, 8.402, 8.648], [1.346, 0.188, 5.297], [7.249, 9.009, 0.355], [8.525, 4.462, 2.523], [7.359, 7.058, 7.12], [10.81, 10.369, 10.765], [0.759, 6.144, 9.57], [0.507, 4.158, 6.67], [1.957, 8.939, 1.79], [4.429, 3.264, 9.736], [5.393, 10.208, 9.273], [7.469, 0.233, 10.771], [9.113, 10.571, 4.781], [5.875, 2.398, 0.578], [5.38, 4.13, 5.258], [9.086, 2.478, 10.889], [10.327, 1.43, 2.851], [10.039, 3.797, 8.743], [7.804, 4.306, 6.184], [3.057, 6.814, 2.624], [4.402, 0.629, 1.306], [6.102, 1.94, 6.666], [9.458, 8.318, 5.891], [6.961, 6.102, 4.401], [7.926, 8.813, 9.059], [6.225, 6.719, 10.075], [6.33, 1.513, 9.011], [4.671, 6.811, 6.121], [10.38, 4.548, 0.107], [5.738, 2.182, 3.74], [9.164, 2.19, 6.899], [8.118, 1.455, 4.747], [7.308, 10.808, 7.12], [2.491, 4.139, 4.875], [9.793, 5.964, 7.222], [0.026, 8.694, 3.369], [0.761, 6.178, 3.964], [6.927, 11.039, 2.646], [10.69, 11.024, 6.888], [6.865, 4.057, 10.121], [0.479, 3.499, 2.887], [2.763, 2.009, 3.203], [3.781, 1.635, 5.658], [9.396, 6.893, 9.756], [6.133, 6.48, 1.934], [8.021, 1.85, 1.963], [1.047, 5.889, 1.114], [2.842, 9.04, 6.012], [1.722, 6.409, 6.925], [4.238, 5.425, 0.019], [3.499, 5.741, 8.623], [3.192, 10.051, 11.103], [9.072, 0.075, 8.658], [2.601, 2.75, 0.689], [0.063, 2.194, 0.599], [7.765, 8.395, 3.166], [3.717, 11.245, 7.455], [1.507, 0.097, 1.714], [3.483, 0.956, 9.689], [0.073, 1.273, 9.163], [4.838, 9.134, 1.905], [3.548, 10.649, 3.719], [10.508, 8.825, 8.339], [1.336, 3.684, 9.614]], "Ta": [[3.186, 7.525, 7.03], [9.542, 8.706, 4.021], [3.856, 2.997, 4.25], [11.031, 2.815, 10.076], [0.626, 4.421, 4.531], [6.32, 5.829, 6.164], [7.972, 6.219, 2.77], [3.395, 10.204, 9.281], [8.984, 0.344, 6.603], [7.253, 2.152, 10.528], [10.943, 6.285, 10.964], [1.176, 7.217, 2.376], [6.86, 2.821, 5.336], [8.789, 0.45, 3.165], [4.415, 5.798, 1.803], [9.173, 7.655, 7.676], [10.997, 10.633, 8.854], [3.379, 10.279, 1.837]], "Zr": [[0.066, 9.971, 1.303], [9.726, 3.057, 1.64], [4.358, 1.862, 7.826]]}}, "structure_relaxed_by_dft": {"cubic_cell_side_angstrom": 11.183, "positions_angstrom": {"Ga": [[6.511, 9.065, 2.153], [6.078, 1.296, 2.123], [1.528, 1.97, 1.931]], "Nb": [[2.882, 11.131, 5.23], [5.153, 5.142, 9.521], [7.17, 10.556, 9.129], [1.854, 4.858, 8.143], [9.6, 4.061, 6.824], [7.583, 7.366, 10.842], [4.008, 1.993, 11.016]], "O": [[4.531, 4.532, 2.774], [2.924, 3.436, 7.513], [11.098, 7.929, 0.823], [5.647, 5.07, 7.756], [9.396, 6.539, 3.833], [8.823, 6.593, 1.0], [9.334, 9.726, 2.329], [1.513, 10.006, 8.736], [9.957, 3.706, 4.929], [3.651, 8.382, 8.239], [1.291, 0.44, 4.821], [7.253, 8.964, 0.461], [8.507, 4.28, 2.473], [7.188, 7.111, 6.882], [10.685, 10.404, 10.752], [0.597, 6.099, 9.477], [0.438, 4.203, 6.622], [1.91, 8.899, 1.845], [4.468, 3.254, 9.651], [5.344, 10.264, 9.003], [7.258, 0.292, 10.752], [9.089, 10.356, 4.766], [5.86, 2.459, 0.599], [5.35, 3.99, 5.429], [9.046, 2.317, 10.818], [10.34, 0.893, 2.472], [9.826, 3.539, 8.604], [7.689, 4.427, 6.095], [2.956, 6.774, 2.717], [4.498, 0.528, 1.199], [5.971, 1.692, 6.505], [9.423, 8.196, 5.983], [6.588, 5.894, 4.1], [7.747, 8.684, 9.138], [6.047, 6.774, 9.958], [6.355, 1.602, 8.865], [4.509, 6.801, 5.799], [10.233, 4.411, 0.094], [5.827, 2.249, 3.716], [8.565, 2.254, 6.769], [8.136, 1.292, 4.665], [7.371, 10.489, 7.048], [2.467, 4.112, 4.781], [9.563, 5.883, 7.289], [0.022, 8.502, 3.457], [0.656, 5.998, 3.949], [6.791, 10.814, 2.682], [10.614, 11.042, 6.854], [6.853, 4.19, 10.076], [0.42, 3.231, 2.919], [3.026, 2.076, 3.037], [3.693, 1.769, 5.56], [9.133, 6.776, 9.728], [6.424, 6.54, 1.466], [8.002, 1.723, 2.014], [0.895, 5.742, 1.199], [2.584, 9.152, 5.664], [1.701, 6.462, 6.883], [4.167, 5.577, 0.198], [3.377, 5.695, 8.826], [3.351, 9.794, 10.922], [8.964, 0.203, 8.636], [2.705, 2.839, 0.651], [0.217, 2.145, 0.553], [7.614, 8.167, 3.325], [3.465, 0.022, 7.262], [1.723, 0.112, 1.593], [3.411, 0.943, 9.548], [0.289, 1.246, 9.024], [4.727, 8.598, 1.931], [3.704, 10.59, 3.571], [10.263, 8.793, 8.368], [1.306, 3.705, 9.567]], "Ta": [[3.069, 7.671, 6.637], [9.422, 8.473, 4.114], [3.984, 3.17, 4.137], [10.949, 2.739, 9.966], [0.588, 4.268, 4.548], [6.163, 5.816, 5.988], [7.96, 6.03, 2.741], [3.392, 10.116, 9.083], [8.845, 0.318, 6.511], [7.193, 2.332, 10.355], [10.724, 6.216, 10.959], [1.119, 7.132, 2.405], [6.947, 2.693, 5.406], [8.695, 0.212, 3.092], [4.542, 6.143, 1.862], [8.919, 7.604, 7.749], [10.886, 10.56, 8.813], [3.404, 10.088, 1.728]], "Zr": [[0.035, 9.99, 1.394], [9.726, 2.859, 1.633], [4.239, 1.894, 7.664]]}}, "run_times": ["melt and quench on the learned potential PET-MAD-S 1.6 (with VASP's single points, to correct its pressure), 6 runs (97 to 104 atoms): 8,147 to 10,231 s each on 4 vCPUs (AMD EPYC).", "r²SCAN+rVV10 relaxation in VASP, 6 runs (97 to 104 atoms): 655 to 2,256 s each on 16 vCPUs (AMD EPYC, Intel Xeon).", "r²SCAN response to a field in VASP, 4 runs (97 to 104 atoms): 1,702 to 5,662 s each on 16 vCPUs (AMD EPYC, Intel Xeon).", "r²SCAN+rVV10 force constants in VASP, 4 runs (97 to 104 atoms): 807 to 1,338 s each on 16 vCPUs (AMD EPYC, Intel Xeon).", "r²SCAN+rVV10 elastic constants in VASP, 6 runs (97 to 104 atoms): 1,536 to 2,713 s each on 16 vCPUs (AMD EPYC, Intel Xeon).", "HSE06 levels in VASP, 4 runs (97 to 104 atoms): 220 to 402 s each on 16 vCPUs (AMD EPYC).", "r²SCAN optical spectrum in VASP, 4 runs (97 to 104 atoms): 590 to 712 s each on 16 vCPUs (AMD EPYC, Intel Xeon).", "r²SCAN response to a field in VASP (again, by damped steps, as the Born charges had missed their sum rule), 2 runs (98 to 104 atoms): 3,016 to 5,823 s each on 16 vCPUs (AMD EPYC, Intel Xeon)."]}